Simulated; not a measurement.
{"formula": "SrRuSi3", "space_group": "I4mm", "property": "optical response and colour of a metal", "method": {"name": "r²SCAN", "program": "dft", "known_error": "In our tests on 21 metals, its reflectance near 633 nm missed the measured one by 4 percentage points in the median, but by 19 to 28 in copper, TiN and AuAl₂, and in an earlier test by 38 in VN."}, "notes": ["The spectrum is that of independent particles, without local fields or spin–orbit coupling. The free electrons' damping isn't calculated, but taken as 0.1 eV. The transitions between bands are smeared by 0.1 eV, and their lifetimes, which would smooth peaks and dips, are left out.", "A reflectance is a flat surface's at normal incidence, and the colour is that of its mirror reflection in daylight. They and ε are means over polarisations. The film is free-standing and has that mean ε, and the sunlight is AM1.5G. The sphere is far smaller than the wavelength, and a value for a range is a mean over photon energy.", "The lowest plasmon is taken as the first energy at which ε₁ rises through zero with an ε₂ under 2, or under 5 if that zero is sharp. The strongest peak of energy loss can lie far higher. Over 8 eV ε₁ often grazes zero, so the plasmon can be many eV wide, and another zero could have counted. Its energy hasn't been tested against measurement."], "values": {"unscreened_plasma_energy_of_free_electrons_eV": 4.39, "least_unscreened_plasma_energy_over_polarisations_eV": 3.89, "polarisation_of_plasmon_and_onset": "across c", "lowest_plasmon_eV": 16.07, "interband_onset_eV": null, "reflectance_percent": {"450 nm": 49, "550 nm": 56, "633 nm": 64, "650 nm": 65}, "permittivity_at_633_nm": {"ε1": -9.4, "ε2": 16}, "interband_ε2": {"0.5 eV": 111, "0.75 eV": 65, "1 eV": 31, "1.25 eV": 28, "1.5 eV": 33, "2 eV": 15, "3 eV": 9.7, "5 eV": 8.0}, "plasmonic_quality_−ε1/ε2_at_633_nm": 0.59, "colour_CIELAB": {"L*": 80, "a*": 5, "b*": 9, "C*": 10}, "sunlight_absorbed_by_an_opaque_piece_percent": 37, "daylight_through_a_10_nm_film_percent": 33, "width_of_hyperbolic_range_eV": 0.0, "absorption_of_a_small_sphere_in_water_um2_per_um3": {"400 to 700 nm": 21, "700 to 1350 nm": 4.5}, "mean_interband_ε2_from_800_to_2500_nm": 49}, "structure": {"cell": {"a": 4.235, "c": 10.124}, "sites": [["Sr", "2a", 0, 0, 0], ["Ru", "2a", 0, 0, 0.3497], ["Si", "2a", 0, 0, 0.5904], ["Si", "4b", 0, 0.5, 0.2413]], "relaxed_in": "r²SCAN", "starting_structure": "a calculated one from the Alexandria database"}, "ground_state": {"method": "r²SCAN", "program": "dft", "energy_above_hull_meV_per_atom": 105, "magnetic_order": "none"}, "notes_on_the_results": {"notes": ["The free electrons' plasma energy is 4.39 eV (4.6 across c and 3.9 along c). The plasmon is given for light polarised across c, where the crystal conducts best. That polarisation's ε₁ first rises through zero at 3.50 eV, but with an ε₂ of 7.9 that is too damped to count as a plasmon. The lowest zero that is sharp, or has little loss, is the plasmon at 16.07 eV.", "Up to 8 eV, the mean ε₂ of the transitions between bands has local peaks of 111 at 0.5 eV and 9.8 at 5.9 eV. For light polarised across c, the ε₂ of the transitions between bands is already over 1 at 0.3 eV, the lowest energy that is looked at, so no onset is given. A clear window, in which it stays under 1 just above the plasmon, is looked for only where the plasmon lies under 5 eV.", "At 633 nm, by axis, ε is −12 + 15i across c and −3.6 + 17i along c. Depending on the polarisation, it reflects 69% across c and 55% along c, a contrast of 13 points by the unrounded values.", "The absorption of a small sphere of it in water has no strong, clear peak between 0.5 and 5 eV, but rises to 55 μm² per μm³ by 5 eV. The sphere's plasmon needs ε₁ near −3.5 and a small ε₂.", "From 4.67 eV to 5.48 eV, ε₁ is negative for one polarisation and positive for another, and that is the widest of several such stretches. But to count as hyperbolic it has to be larger in size than ε₂ in both, and no such range is 0.05 eV wide. Within that stretch it comes nearest at 5.04 eV, where ε is −1.5 + 8.0i across c and 2.8 + 7.7i along c."]}, "run_times": {"this_property": ["r²SCAN single point with independent-particle optics (5 atoms, 600 k-points, 58 bands, k·p interpolation between the k-points): 35 s on 4 vCPUs (AMD EPYC)."]}}